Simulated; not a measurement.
{"formula": "LaGe5", "space_group": "Immm", "property": "Raman spectrum", "method": {"name": "harmonic modes at Γ, from force constants by perturbation theory in r²SCAN", "program": "The DFT code, with our own scripts for the modes and their symmetries", "known_error": "In our tests on 8 metals, half of 23 measured Raman lines were met within 2.1%, but three were 13 to 15% off."}, "notes": ["Only a few kinds of bond are examined in naming a mode's motion, so it may also stretch others.", "The lines' areas aren't calculated.", "The k-points can move a metal's low modes far: in our tests a denser mesh raised one by half in one metal, and made a large imaginary one real in another."], "caution": "Some of these results are doubtful; see the notes after them.", "structure": {"cell": {"a": 3.981, "b": 6.33, "c": 10.085}, "sites": [["La", "2a", 0, 0, 0], ["Ge", "2d", 0.5, 0, 0.5], ["Ge", "8l", 0, 0.1979, 0.3268]], "relaxed_in": "r²SCAN", "starting_structure": "a calculated one from the Materials Project"}, "values": {"lines_allowed_by_symmetry": 6, "strongest_line_cm-1": null, "strongest_line_percent_of_area": null, "strongest_line_efficiency_1e-9_per_cm_per_sr": null, "total_efficiency_1e-9_per_cm_per_sr": null, "lines": [{"frequency_cm-1": 110, "symmetry": "B3g", "kinetic_energy_and_motion": "Ge 100%"}, {"frequency_cm-1": 153, "symmetry": "Ag", "kinetic_energy_and_motion": "Ge 100%"}, {"frequency_cm-1": 154, "symmetry": "B3g", "kinetic_energy_and_motion": "Ge 100%; stretches Ge–Ge"}, {"frequency_cm-1": 174, "symmetry": "B2g", "kinetic_energy_and_motion": "Ge 100%; stretches Ge–Ge"}, {"frequency_cm-1": 184, "symmetry": "B1g", "kinetic_energy_and_motion": "Ge 100%; stretches Ge–Ge"}, {"frequency_cm-1": 210, "symmetry": "Ag", "kinetic_energy_and_motion": "Ge 100%; stretches Ge–Ge"}], "optical_modes_by_where_symmetry_allows_them": {"Raman": "2Ag + B1g + B2g + 2B3g", "infrared": "3B1u + 3B2u + 2B3u", "neither Raman nor infrared": "Au"}}, "ground_state": {"method": "r²SCAN", "program": "dft", "energy_above_hull_meV_per_atom": 117, "magnetic_order": "none"}, "notes_on_the_results": {"notes": ["In r²SCAN the crystal has no gap, so any laser would be in resonance.", "A separate calculation of its harmonic spectrum, by frozen waves, found no imaginary mode at its own wavevectors."]}, "run_times": {"this_property": ["r²SCAN DFPT Γ-point phonons with their ground state (6 atoms, 675 k-points): 8.6 min on 16 vCPUs (Intel Xeon)."]}}